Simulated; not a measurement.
{"series": "Gases in amorphous SiOₓ with x = 1.5", "what_changes": "the gas", "about": "These values are gathered from the members' own records, and the series may have further members that aren't given here. A pair of members is compared in the methods that have both. The methods disagree on it if two put it in opposite orders, each by more than any stated margin, and it's otherwise too close to tell if one is within that margin. Signs are counted likewise. A percentage is null where the mean size is within the margin. Agreement between methods doesn't show that they're right.", "quantities": [{"quantity": "the energy of solution at the lowest site, above the free gas, in eV", "methods_and_checks": ["Plane-wave PAW DFT in VASP 6.6.1, at Γ, as medians over up to five periodic amorphous cells of about 100 to 150 atoms, each with one whole, neutral molecule or atom of the gas. The cells were quenched by a learned potential, or built by bond switching with an assumed chemistry, and then relaxed by DFT. A learned potential proposed the sites and paths, with N₂ standing in for O₂ and NO, and r²SCAN+rVV10 converged those that decide. The other methods are single points at its structures, and r²SCAN alone lacks long-range dispersion. There is no zero-point or thermal term. Only the whole gas is followed. One that reacts with a film may be held more tightly, or pass through in another form, which these values leave out. r²SCAN+rVV10's medians, with zero-point energy, were compared with measurements by marks that were set beforehand. For He, Ne, H₂, O₂, Ar and N₂ in plain, melt-quenched amorphous SiO₂ they're 0.07 eV from silica glass's heats of solution on average, and five bind too strongly. That passes the mark of 0.1 eV, but is 64% of their mean size, so it shows little more than that they're small. SiO₂ of ordinary density that was built by bond switching does the same. No other member was checked."], "members": [{"member": "He", "note": "In 5 of 5 cells, r²SCAN+rVV10 gives -0.05, -0.05, -0.05, -0.05 and -0.04.", "r²SCAN+rVV10": -0.05, "rev-vdW-DF2": -0.05, "PBE0-D3(BJ)": -0.05, "r²SCAN": 0.0}, {"member": "Ar", "note": "In 5 of 5 cells, r²SCAN+rVV10 gives -0.26, -0.26, -0.26, -0.31 and -0.24.", "r²SCAN+rVV10": -0.26, "rev-vdW-DF2": -0.2, "r²SCAN": -0.05}, {"member": "H₂", "note": "In 5 of 5 cells, r²SCAN+rVV10 gives -0.14, -0.15, -0.14, -0.15 and -0.13.", "r²SCAN+rVV10": -0.14, "rev-vdW-DF2": -0.14, "PBE0-D3(BJ)": -0.16, "r²SCAN": -0.05}, {"member": "HF", "note": "In 5 of 5 cells, r²SCAN+rVV10 gives -0.59, -0.59, -0.63, -0.60 and -0.58.", "rev-vdW-DF2": -0.49, "PBE0-D3(BJ)": -0.48}, {"member": "H₂O", "note": "In 5 of 5 cells, r²SCAN+rVV10 gives -0.64, -0.67, -0.65, -0.67 and -0.65.", "rev-vdW-DF2": -0.57, "PBE0-D3(BJ)": -0.57, "r²SCAN": -0.46}, {"member": "NH₃", "note": "In 5 of 5 cells, r²SCAN+rVV10 gives -0.68, -0.69, -0.69, -0.66 and -0.76.", "rev-vdW-DF2": -0.61, "PBE0-D3(BJ)": -0.67}, {"member": "N₂", "note": "In 5 of 5 cells, r²SCAN+rVV10 gives -0.30, -0.26, -0.31, -0.33 and -0.27. Doubts: a relaxation failed.", "r²SCAN+rVV10": -0.3, "rev-vdW-DF2": -0.25, "PBE0-D3(BJ)": -0.27}, {"member": "O₂", "note": "In 5 of 5 cells, r²SCAN+rVV10 gives -0.32, -0.32, -0.32, -0.32 and -0.29.", "r²SCAN+rVV10": -0.32, "rev-vdW-DF2": -0.24, "PBE0-D3(BJ)": -0.19, "r²SCAN": -0.09}]}, {"quantity": "the barrier to permeation, which is the highest energy on the lowest endless path minus the free gas's, in eV", "methods_and_checks": ["Plane-wave PAW DFT in VASP 6.6.1, at Γ, as medians over up to five periodic amorphous cells of about 100 to 150 atoms, each with one whole, neutral molecule or atom of the gas. The cells were quenched by a learned potential, or built by bond switching with an assumed chemistry, and then relaxed by DFT. A learned potential proposed the sites and paths, with N₂ standing in for O₂ and NO, and r²SCAN+rVV10 converged those that decide. The other methods are single points at its structures, and r²SCAN alone lacks long-range dispersion. There is no zero-point or thermal term. Only the whole gas is followed. One that reacts with a film may be held more tightly, or pass through in another form, which these values leave out. r²SCAN+rVV10's medians, with zero-point energy, were compared with measurements by marks that were set beforehand. Plain, melt-quenched amorphous SiO₂ passes, against silica glass. For He, Ne, H₂, O₂, Ar and N₂ the barriers to diffusion are off by 0.11 eV (14%) on average, and the permeabilities, at 200 to 1,000 °C, by a factor of 5. With Kr too, the permeabilities' activation energies are off by 0.16 eV (19%). Ar's barriers are too high, and O₂'s and N₂'s too low. SiO₂ of ordinary density that was built by bond switching is too open: its permeabilities are about 30 times too high, and their activation energies just miss their mark of 25%. A looser set of four barriers to diffusion, whose real films may differ from these cells, is off by 44%, and misses its mark of 35%. He's in amorphous ZrSiO₄ is within 1%, and water's is too low by under 10% in SiO₂ and by about a quarter in porous SiCOH, but H₂'s in hydrogenated carbon is six times too high. Against membranes that probably have pores or defects, with no mark, the activation energies of He and H₂ in SiC:H are six to eight times too high, and in the most methylated SiCOH, He's is about 20% too high and CO₂'s a third of the measured one. So a deposited film may pass a gas far more easily than these cells do. No other member was checked."], "members": [{"member": "He", "note": "In 5 of 5 cells, r²SCAN+rVV10 gives 0.31, 0.17, 0.17, 0.48 and 0.04.", "r²SCAN+rVV10": 0.17}, {"member": "Ar", "rev-vdW-DF2": 1.31, "PBE0-D3(BJ)": 1.4, "r²SCAN": 1.51}, {"member": "H₂", "note": "In 5 of 5 cells, r²SCAN+rVV10 gives 0.49, 0.29, 0.30, 0.66 and 0.03.", "r²SCAN+rVV10": 0.3, "rev-vdW-DF2": 0.36, "PBE0-D3(BJ)": 0.28, "r²SCAN": 0.39}, {"member": "HF", "note": "In 5 of 5 cells, r²SCAN+rVV10 gives 0.18, 0.00, 0.06, 0.43 and -0.30. Doubts: a lower path may have been missed.", "r²SCAN": 0.2}, {"member": "H₂O", "note": "In 5 of 5 cells, r²SCAN+rVV10 gives 0.45, 0.22, 0.21, 0.65 and -0.21.", "rev-vdW-DF2": 0.37, "PBE0-D3(BJ)": 0.32, "r²SCAN": 0.42}, {"member": "NH₃", "note": "In 5 of 5 cells, r²SCAN+rVV10 gives 0.84, 0.56, 0.66, 0.80 and -0.02. Doubts: the gas sometimes reacted with the film in DFT; a lower path may have been missed; a cell's value may be too low.", "rev-vdW-DF2": 0.68, "PBE0-D3(BJ)": 0.72, "r²SCAN": 0.92}, {"member": "N₂", "note": "In 5 of 5 cells, r²SCAN+rVV10 gives 1.35, 0.93, 0.94, 1.63 and 0.14. Doubts: a relaxation failed.", "rev-vdW-DF2": 1.03, "r²SCAN": 1.2}, {"member": "O₂", "rev-vdW-DF2": 0.71, "PBE0-D3(BJ)": 0.79}]}, {"quantity": "the barrier to diffusion, which is the highest energy on the lowest endless path minus the lowest site's, in eV", "methods_and_checks": ["Plane-wave PAW DFT in VASP 6.6.1, at Γ, as medians over up to five periodic amorphous cells of about 100 to 150 atoms, each with one whole, neutral molecule or atom of the gas. The cells were quenched by a learned potential, or built by bond switching with an assumed chemistry, and then relaxed by DFT. A learned potential proposed the sites and paths, with N₂ standing in for O₂ and NO, and r²SCAN+rVV10 converged those that decide. The other methods are single points at its structures, and r²SCAN alone lacks long-range dispersion. There is no zero-point or thermal term. Only the whole gas is followed. One that reacts with a film may be held more tightly, or pass through in another form, which these values leave out. r²SCAN+rVV10's medians, with zero-point energy, were compared with measurements by marks that were set beforehand. Plain, melt-quenched amorphous SiO₂ passes, against silica glass. For He, Ne, H₂, O₂, Ar and N₂ the barriers to diffusion are off by 0.11 eV (14%) on average, and the permeabilities, at 200 to 1,000 °C, by a factor of 5. With Kr too, the permeabilities' activation energies are off by 0.16 eV (19%). Ar's barriers are too high, and O₂'s and N₂'s too low. SiO₂ of ordinary density that was built by bond switching is too open: its permeabilities are about 30 times too high, and their activation energies just miss their mark of 25%. A looser set of four barriers to diffusion, whose real films may differ from these cells, is off by 44%, and misses its mark of 35%. He's in amorphous ZrSiO₄ is within 1%, and water's is too low by under 10% in SiO₂ and by about a quarter in porous SiCOH, but H₂'s in hydrogenated carbon is six times too high. Against membranes that probably have pores or defects, with no mark, the activation energies of He and H₂ in SiC:H are six to eight times too high, and in the most methylated SiCOH, He's is about 20% too high and CO₂'s a third of the measured one. So a deposited film may pass a gas far more easily than these cells do. No other member was checked."], "members": [{"member": "He", "note": "In 5 of 5 cells, r²SCAN+rVV10 gives 0.35, 0.22, 0.22, 0.53 and 0.08.", "rev-vdW-DF2": 0.27, "PBE0-D3(BJ)": 0.23}, {"member": "Ar", "note": "In 5 of 5 cells, r²SCAN+rVV10 gives 1.88, 1.52, 1.40, 2.42 and 0.52.", "r²SCAN+rVV10": 1.52, "rev-vdW-DF2": 1.5, "PBE0-D3(BJ)": 1.58, "r²SCAN": 1.55}, {"member": "H₂", "note": "In 5 of 5 cells, r²SCAN+rVV10 gives 0.63, 0.44, 0.44, 0.81 and 0.17.", "r²SCAN+rVV10": 0.44, "rev-vdW-DF2": 0.5}, {"member": "HF", "note": "Doubts: a lower path may have been missed.", "rev-vdW-DF2": 0.7, "PBE0-D3(BJ)": 0.68, "r²SCAN": 0.67}, {"member": "H₂O", "note": "In 5 of 5 cells, r²SCAN+rVV10 gives 1.10, 0.89, 0.86, 1.32 and 0.44.", "rev-vdW-DF2": 0.95, "PBE0-D3(BJ)": 0.91}, {"member": "NH₃", "note": "Doubts: the gas sometimes reacted with the film in DFT; a lower path may have been missed; a cell's value may be too low.", "r²SCAN+rVV10": 1.35, "rev-vdW-DF2": 1.35, "PBE0-D3(BJ)": 1.4, "r²SCAN": 1.38}, {"member": "N₂", "note": "Doubts: a relaxation failed.", "rev-vdW-DF2": 1.27, "PBE0-D3(BJ)": 1.3}, {"member": "O₂", "PBE0-D3(BJ)": 0.99, "r²SCAN": 0.92}]}]}